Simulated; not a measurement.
{"material": "amorphous Zr₀.₆Al₀.₄O₁.₈ on GaN", "family": "amorphous insulators on GaN and silicon carbide", "design": {"channel": "GaN", "host": "Zr", "guest": "Al", "share": 0.4, "nitrogen": 0}, "what": "one periodic stack of amorphous Zr₀.₆Al₀.₄O₁.₈ and GaN(0001), with two interfaces", "formula": "Al16Ga120Zr24H18N120O81", "method": "Quenched from the melt with the learned potential PET-MAD, and partly relaxed in r²SCAN with the channel's inner planes held. The barriers use this stack's line-up, HSE06 edges for the channel, and dielectric-dependent PBE0 edges for the vibrating glass. The channel is two mirrored halves, whose backs are capped with hydrogen and face each other across a gap.", "check_against_measurements": {"summary": "Barriers for holes were compared with 18 photoemission values from three groups, mostly of simple oxides on GaN. A change of insulator within one group's values was 0.63 eV off, against 1.03 eV for predicting no change, but among the metal oxides alone it was hardly better than predicting no change. Barriers for electrons failed the same check (1.6 eV off, no better than no change), and oxynitrides, the interface's own dipole and the other properties are unchecked.", "properties": {"barrier for holes": {"bar": "missed, with an error in a change of 0.63 eV, where 0.5 was allowed and predicting no change gives 1.03", "least_change_taken_as_resolved": "0.65 eV"}}, "failed": {"barrier for electrons": "an error in a change of 1.63 eV, against a bar of 0.50 and 1.60 for predicting no change"}}, "known_limit": "Against 12 measured cases on GaN and SiC, ten of this method's conduction edges were within about 0.8 eV, as often high as low. MgO's was about 3 eV too low, and that of an oxide of Al and Ti 1.5 eV too high. So a change in the barrier for electrons between insulators was no better than predicting none.", "caveats": ["By our own rule, a cell is partly crystallised if its cations' strongest Bragg peak is over half a perfect crystal's. Glassy ones have 0.15 to 0.4 of it, and some lie between.", "The hybrid's gaps of these glasses can miss those of real films by about 2 eV either way. Silica's is 9.9 eV against a measured 8.9 (Afanas'ev and Stesmans, 2000), and MgO's barriers on GaN are 2.3 eV for holes and 0.1 for electrons, against a measured 1.2 and 2.8 (Supardan and colleagues, 2019)."], "against_photoemission": "This very pair wasn't compared. In the check's ZrO₂ on GaN, the insulator's conduction edge over the channel's valence edge is 0.32 eV below one group's measured value, and the barrier for holes is 0.75 eV above one group's measured value. This design may miss by another amount.", "quench_ps": 13.8, "partly_crystallised": false, "strongest_bragg_peak_of_the_cations": 0.225, "barriers_ev": {"electrons": 1.66, "holes": 1.266}, "r2scan_gap_at_one_k_point_ev": 2.373, "largest_force_left_ev_angstrom": 0.071, "structure_from_learned_potential": {"lattice_angstrom": [[9.567, 5.524, 0.0], [-9.567, 5.524, 0.0], [0.0, 0.0, 45.229]], "sites_fractional": [["Ga", 0.0048, 0.5023, 0.6219], ["Ga", 0.1733, 0.8384, 0.6222], ["Ga", 0.0038, 0.9997, 0.6205], ["Ga", 0.1702, 0.3384, 0.6219], ["Ga", 0.3397, 0.672, 0.6191], ["Ga", 0.3369, 0.1685, 0.623], ["Ga", 0.5054, 0.5022, 0.6169], ["Ga", 0.67, 0.8409, 0.619], ["Ga", 0.4989, 0.0012, 0.6204], ["Ga", 0.6704, 0.336, 0.6172], ["Ga", 0.8378, 0.6696, 0.619], ["Ga", 0.8362, 0.1713, 0.6207], ["N", 0.1707, 0.6709, 0.6072], ["N", 0.3342, 0.0032, 0.6062], ["N", 0.1703, 0.1701, 0.6082], ["N", 0.3366, 0.5015, 0.6058], ["N", 0.5037, 0.8389, 0.6047], ["N", 0.501, 0.3324, 0.6054], ["N", 0.6719, 0.6732, 0.6057], ["N", 0.8405, 0.0069, 0.6061], ["N", 0.6682, 0.167, 0.6062], ["N", 0.8392, 0.5036, 0.6055], ["N", 0.0051, 0.8345, 0.6062], ["N", 0.0034, 0.3351, 0.6064], ["Ga", 0.1668, 0.6675, 0.5636], ["Ga", 0.3331, 0.0003, 0.5634], ["Ga", 0.1676, 0.1675, 0.5641], ["Ga", 0.3328, 0.4998, 0.5627], ["Ga", 0.5003, 0.8343, 0.5624], ["Ga", 0.4991, 0.3318, 0.5625], ["Ga", 0.6678, 0.6681, 0.5625], ["Ga", 0.8349, 0.0015, 0.563], ["Ga", 0.6668, 0.1657, 0.5629], ["Ga", 0.835, 0.5007, 0.5626], ["Ga", 0.0014, 0.8338, 0.5631], ["Ga", 0.0006, 0.3336, 0.5634], ["N", 0.0, 0.5, 0.5488], ["N", 0.1667, 0.8333, 0.5488], ["N", 0.0, 0.0, 0.5488], ["N", 0.1667, 0.3333, 0.5488], ["N", 0.3333, 0.6667, 0.5488], ["N", 0.3333, 0.1667, 0.5488], ["N", 0.5, 0.5, 0.5488], ["N", 0.6667, 0.8333, 0.5488], ["N", 0.5, 0.0, 0.5488], ["N", 0.6667, 0.3333, 0.5488], ["N", 0.8333, 0.6667, 0.5488], ["N", 0.8333, 0.1667, 0.5488], ["Ga", 0.0, 0.5, 0.5055], ["Ga", 0.1667, 0.8333, 0.5055], ["Ga", 0.0, 0.0, 0.5055], ["Ga", 0.1667, 0.3333, 0.5055], ["Ga", 0.3333, 0.6667, 0.5055], ["Ga", 0.3333, 0.1667, 0.5055], ["Ga", 0.5, 0.5, 0.5055], ["Ga", 0.6667, 0.8333, 0.5055], ["Ga", 0.5, 0.0, 0.5055], ["Ga", 0.6667, 0.3333, 0.5055], ["Ga", 0.8333, 0.6667, 0.5055], ["Ga", 0.8333, 0.1667, 0.5055], ["N", 0.1667, 0.6667, 0.4913], ["N", 0.3333, 1.0, 0.4913], ["N", 0.1667, 0.1667, 0.4913], ["N", 0.3333, 0.5, 0.4913], ["N", 0.5, 0.8333, 0.4913], ["N", 0.5, 0.3333, 0.4913], ["N", 0.6667, 0.6667, 0.4913], ["N", 0.8333, 1.0, 0.4913], ["N", 0.6667, 0.1667, 0.4913], ["N", 0.8333, 0.5, 0.4913], ["N", 0.0, 0.8333, 0.4913], ["N", 1.0, 0.3333, 0.4913], ["Ga", 0.1667, 0.6667, 0.4481], ["Ga", 0.3333, 1.0, 0.4481], ["Ga", 0.1667, 0.1667, 0.4481], ["Ga", 0.3333, 0.5, 0.4481], ["Ga", 0.5, 0.8333, 0.4481], ["Ga", 0.5, 0.3333, 0.4481], ["Ga", 0.6667, 0.6667, 0.4481], ["Ga", 0.8333, 1.0, 0.4481], ["Ga", 0.6667, 0.1667, 0.4481], ["Ga", 0.8333, 0.5, 0.4481], ["Ga", 0.0, 0.8333, 0.4481], ["Ga", 1.0, 0.3333, 0.4481], ["N", 0.0, 0.5, 0.4339], ["N", 0.1667, 0.8333, 0.4339], ["N", 0.0, 0.0, 0.4339], ["N", 0.1667, 0.3333, 0.4339], ["N", 0.3333, 0.6667, 0.4339], ["N", 0.3333, 0.1667, 0.4339], ["N", 0.5, 0.5, 0.4339], ["N", 0.6667, 0.8333, 0.4339], ["N", 0.5, 0.0, 0.4339], ["N", 0.6667, 0.3333, 0.4339], ["N", 0.8333, 0.6667, 0.4339], ["N", 0.8333, 0.1667, 0.4339], ["Ga", 0.0, 0.5, 0.3907], ["Ga", 0.1667, 0.8333, 0.3907], ["Ga", 0.0, 0.0, 0.3907], ["Ga", 0.1667, 0.3333, 0.3907], ["Ga", 0.3333, 0.6667, 0.3907], ["Ga", 0.3333, 0.1667, 0.3907], ["Ga", 0.5, 0.5, 0.3907], ["Ga", 0.6667, 0.8333, 0.3907], ["Ga", 0.5, 0.0, 0.3907], ["Ga", 0.6667, 0.3333, 0.3907], ["Ga", 0.8333, 0.6667, 0.3907], ["Ga", 0.8333, 0.1667, 0.3907], ["N", 0.1667, 0.6667, 0.3765], ["N", 0.3333, 1.0, 0.3765], ["N", 0.1667, 0.1667, 0.3765], ["N", 0.3333, 0.5, 0.3765], ["N", 0.5, 0.8333, 0.3765], ["N", 0.5, 0.3333, 0.3765], ["N", 0.6667, 0.6667, 0.3765], ["N", 0.8333, 1.0, 0.3765], ["N", 0.6667, 0.1667, 0.3765], ["N", 0.8333, 0.5, 0.3765], ["N", 0.0, 0.8333, 0.3765], ["N", 1.0, 0.3333, 0.3765], ["H", 0.3333, 1.0, 0.3539], ["H", 0.1667, 0.1667, 0.3539], ["H", 0.3333, 0.5, 0.3539], ["H", 0.5, 0.8333, 0.3539], ["H", 0.6667, 0.6667, 0.3539], ["H", 0.6667, 0.1667, 0.3539], ["H", 0.8333, 0.5, 0.3539], ["H", 0.0, 0.8333, 0.3539], ["H", 1.0, 0.3333, 0.3539], ["Ga", 0.0026, 0.4972, 0.0005], ["Ga", 0.168, 0.8276, 0.9994], ["Ga", 0.0196, 0.0048, 0.0013], ["Ga", 0.1628, 0.3301, 0.9984], ["Ga", 0.3365, 0.6662, 0.9993], ["Ga", 0.3497, 0.1713, 0.0012], ["Ga", 0.5012, 0.5004, 0.0029], ["Ga", 0.6763, 0.8413, 0.9999], ["Ga", 0.505, 0.9992, 0.9974], ["Ga", 0.6494, 0.3211, 0.0007], ["Ga", 0.8353, 0.6699, 0.9999], ["Ga", 0.8348, 0.1737, 0.0002], ["N", 0.1701, 0.6649, 0.0147], ["N", 0.3361, 0.9963, 0.0125], ["N", 0.181, 0.1758, 0.0145], ["N", 0.3302, 0.4973, 0.0132], ["N", 0.5036, 0.8331, 0.0136], ["N", 0.5022, 0.3409, 0.0185], ["N", 0.6693, 0.6706, 0.0142], ["N", 0.8465, 0.0074, 0.0125], ["N", 0.6645, 0.1648, 0.0148], ["N", 0.8282, 0.4946, 0.011], ["N", 0.0046, 0.8315, 0.0151], ["N", 0.0021, 0.3321, 0.0154], ["Ga", 0.1676, 0.6667, 0.0574], ["Ga", 0.3339, 0.9989, 0.0566], ["Ga", 0.1693, 0.1691, 0.0575], ["Ga", 0.3319, 0.4993, 0.057], ["Ga", 0.5002, 0.8335, 0.0568], ["Ga", 0.5003, 0.3342, 0.0597], ["Ga", 0.6673, 0.6676, 0.0575], ["Ga", 0.8353, 0.0013, 0.0567], ["Ga", 0.666, 0.166, 0.0575], ["Ga", 0.8323, 0.499, 0.0564], ["Ga", 0.001, 0.8331, 0.0577], ["Ga", 0.0006, 0.333, 0.0577], ["N", 0.0, 0.5, 0.0716], ["N", 0.1667, 0.8333, 0.0716], ["N", 0.0, 0.0, 0.0716], ["N", 0.1667, 0.3333, 0.0716], ["N", 0.3333, 0.6667, 0.0716], ["N", 0.3333, 0.1667, 0.0716], ["N", 0.5, 0.5, 0.0716], ["N", 0.6667, 0.8333, 0.0716], ["N", 0.5, 0.0, 0.0716], ["N", 0.6667, 0.3333, 0.0716], ["N", 0.8333, 0.6667, 0.0716], ["N", 0.8333, 0.1667, 0.0716], ["Ga", 0.0, 0.5, 0.1148], ["Ga", 0.1667, 0.8333, 0.1148], ["Ga", 0.0, 0.0, 0.1148], ["Ga", 0.1667, 0.3333, 0.1148], ["Ga", 0.3333, 0.6667, 0.1148], ["Ga", 0.3333, 0.1667, 0.1148], ["Ga", 0.5, 0.5, 0.1148], ["Ga", 0.6667, 0.8333, 0.1148], ["Ga", 0.5, 0.0, 0.1148], ["Ga", 0.6667, 0.3333, 0.1148], ["Ga", 0.8333, 0.6667, 0.1148], ["Ga", 0.8333, 0.1667, 0.1148], ["N", 0.1667, 0.6667, 0.129], ["N", 0.3333, 1.0, 0.129], ["N", 0.1667, 0.1667, 0.129], ["N", 0.3333, 0.5, 0.129], ["N", 0.5, 0.8333, 0.129], ["N", 0.5, 0.3333, 0.129], ["N", 0.6667, 0.6667, 0.129], ["N", 0.8333, 1.0, 0.129], ["N", 0.6667, 0.1667, 0.129], ["N", 0.8333, 0.5, 0.129], ["N", 0.0, 0.8333, 0.129], ["N", 1.0, 0.3333, 0.129], ["Ga", 0.1667, 0.6667, 0.1723], ["Ga", 0.3333, 1.0, 0.1723], ["Ga", 0.1667, 0.1667, 0.1723], ["Ga", 0.3333, 0.5, 0.1723], ["Ga", 0.5, 0.8333, 0.1723], ["Ga", 0.5, 0.3333, 0.1723], ["Ga", 0.6667, 0.6667, 0.1723], ["Ga", 0.8333, 1.0, 0.1723], ["Ga", 0.6667, 0.1667, 0.1723], ["Ga", 0.8333, 0.5, 0.1723], ["Ga", 0.0, 0.8333, 0.1723], ["Ga", 1.0, 0.3333, 0.1723], ["N", 0.0, 0.5, 0.1864], ["N", 0.1667, 0.8333, 0.1864], ["N", 0.0, 0.0, 0.1864], ["N", 0.1667, 0.3333, 0.1864], ["N", 0.3333, 0.6667, 0.1864], ["N", 0.3333, 0.1667, 0.1864], ["N", 0.5, 0.5, 0.1864], ["N", 0.6667, 0.8333, 0.1864], ["N", 0.5, 0.0, 0.1864], ["N", 0.6667, 0.3333, 0.1864], ["N", 0.8333, 0.6667, 0.1864], ["N", 0.8333, 0.1667, 0.1864], ["Ga", 0.0, 0.5, 0.2297], ["Ga", 0.1667, 0.8333, 0.2297], ["Ga", 0.0, 0.0, 0.2297], ["Ga", 0.1667, 0.3333, 0.2297], ["Ga", 0.3333, 0.6667, 0.2297], ["Ga", 0.3333, 0.1667, 0.2297], ["Ga", 0.5, 0.5, 0.2297], ["Ga", 0.6667, 0.8333, 0.2297], ["Ga", 0.5, 0.0, 0.2297], ["Ga", 0.6667, 0.3333, 0.2297], ["Ga", 0.8333, 0.6667, 0.2297], ["Ga", 0.8333, 0.1667, 0.2297], ["N", 0.1667, 0.6667, 0.2438], ["N", 0.3333, 1.0, 0.2438], ["N", 0.1667, 0.1667, 0.2438], ["N", 0.3333, 0.5, 0.2438], ["N", 0.5, 0.8333, 0.2438], ["N", 0.5, 0.3333, 0.2438], ["N", 0.6667, 0.6667, 0.2438], ["N", 0.8333, 1.0, 0.2438], ["N", 0.6667, 0.1667, 0.2438], ["N", 0.8333, 0.5, 0.2438], ["N", 0.0, 0.8333, 0.2438], ["N", 1.0, 0.3333, 0.2438], ["H", 0.3333, 1.0, 0.2664], ["H", 0.1667, 0.1667, 0.2664], ["H", 0.3333, 0.5, 0.2664], ["H", 0.5, 0.8333, 0.2664], ["H", 0.6667, 0.6667, 0.2664], ["H", 0.6667, 0.1667, 0.2664], ["H", 0.8333, 0.5, 0.2664], ["H", 0.0, 0.8333, 0.2664], ["H", 1.0, 0.3333, 0.2664], ["Zr", 0.2894, 0.4852, 0.7515], ["Zr", 0.5109, 0.362, 0.7466], ["Al", 0.1491, 0.1545, 0.9387], ["O", 0.113, 0.2776, 0.9571], ["O", 0.0364, 0.0157, 0.9144], ["Al", 0.837, 0.8184, 0.7494], ["Zr", 0.7012, 0.095, 0.8498], ["O", 0.1978, 0.2313, 0.7598], ["Al", 0.1112, 0.9112, 0.8293], ["O", 0.0795, 0.4887, 0.9109], ["O", 0.8291, 0.6523, 0.6608], ["O", 0.4242, 0.7877, 0.8645], ["O", 0.8569, 0.1494, 0.7614], ["O", 0.5291, 0.6902, 0.7042], ["Zr", 0.9623, 0.0721, 0.8768], ["O", 0.0466, 0.4874, 0.962], ["O", 0.9998, 0.1709, 0.7063], ["O", 0.2322, 0.5636, 0.7078], ["O", 0.9831, 0.6317, 0.7111], ["O", 0.6661, 0.4786, 0.7113], ["O", 0.5422, 0.0068, 0.958], ["Zr", 0.5319, 0.6676, 0.9376], ["O", 0.6867, 0.2682, 0.831], ["O", 0.1777, 0.8108, 0.8487], ["O", 0.9797, 0.9612, 0.661], ["O", 0.4858, 0.5162, 0.7702], ["O", 0.6902, 0.0025, 0.7121], ["O", 0.4958, 0.2342, 0.9694], ["O", 0.7265, 0.8501, 0.7725], ["O", 0.1296, 0.6672, 0.7664], ["O", 0.0237, 0.9627, 0.8534], ["Zr", 0.8455, 0.0013, 0.6871], ["Zr", 0.5154, 0.8485, 0.6878], ["O", 0.0129, 0.4881, 0.6614], ["Zr", 0.0443, 0.3797, 0.6922], ["O", 0.4306, 0.2383, 0.8617], ["Zr", 0.0796, 0.6106, 0.8776], ["Zr", 0.3648, 0.0461, 0.6939], ["O", 0.558, 0.7085, 0.8231], ["Al", 0.7235, 0.2467, 0.6807], ["O", 0.345, 0.4108, 0.8346], ["Zr", 0.5806, 0.7321, 0.8698], ["O", 0.5451, 0.8244, 0.9127], ["O", 0.6836, 0.3532, 0.6584], ["O", 0.9098, 0.2157, 0.853], ["Al", 0.3431, 0.8376, 0.8378], ["O", 0.7015, 0.3515, 0.7544], ["Al", 0.9886, 0.3245, 0.9386], ["O", 0.8437, 0.3463, 0.7099], ["O", 0.6143, 0.4093, 0.915], ["O", 0.4297, 0.5577, 0.8991], ["Al", 0.1486, 0.5939, 0.8015], ["O", 0.171, 0.8546, 0.6637], ["O", 0.9638, 0.692, 0.9037], ["Al", 0.8199, 0.4934, 0.7288], ["Al", 0.4295, 0.873, 0.8982], ["Al", 0.8531, 0.0294, 0.7892], ["O", 0.7464, 0.5556, 0.812], ["Al", 0.0261, 0.1939, 0.7458], ["O", 0.3419, 0.6556, 0.9573], ["Zr", 0.0145, 0.8316, 0.9365], ["O", 0.9788, 0.9976, 0.7582], ["O", 0.6784, 0.8519, 0.9589], ["O", 0.3775, 0.4091, 0.7197], ["O", 0.3909, 0.6958, 0.7552], ["O", 0.8673, 0.5095, 0.864], ["Al", 0.6761, 0.4993, 0.6732], ["Zr", 0.5397, 0.5188, 0.8131], ["Zr", 0.1176, 0.3282, 0.8302], ["O", 0.4839, 0.994, 0.6609], ["O", 0.9009, 0.1688, 0.9136], ["Zr", 0.7474, 0.5658, 0.8919], ["O", 0.7122, 0.0027, 0.8133], ["Zr", 0.9971, 0.8054, 0.687], ["O", 0.1427, 0.7734, 0.9589], ["O", 0.127, 0.5262, 0.8429], ["O", 0.5039, 0.4913, 0.9613], ["Zr", 0.388, 0.524, 0.6833], ["O", 0.8545, 0.8448, 0.7108], ["O", 0.8265, 0.2121, 0.9608], ["O", 0.3203, 0.2585, 0.9236], ["O", 0.8544, 0.7216, 0.9607], ["O", 0.3765, 0.1535, 0.7384], ["O", 0.1205, 0.0219, 0.9655], ["O", 0.3865, 0.6847, 0.6582], ["O", 0.5807, 0.0502, 0.8945], ["Zr", 0.6871, 0.1539, 0.7437], ["O", 0.0137, 0.1515, 0.8081], ["Zr", 0.3678, 0.3651, 0.8782], ["O", 0.3716, 0.873, 0.7121], ["Al", 0.9063, 0.6514, 0.7896], ["O", 0.0168, 0.8261, 0.7976], ["O", 0.1554, 0.9148, 0.722], ["Zr", 0.5256, 0.8247, 0.7851], ["O", 0.1571, 0.2622, 0.8723], ["O", 0.5486, 0.0052, 0.7684], ["O", 0.2519, 0.7608, 0.9084], ["O", 0.7039, 0.7125, 0.9063], ["O", 0.9574, 0.5321, 0.8046], ["Al", 0.4848, 0.3389, 0.9419], ["Zr", 0.6929, 0.0329, 0.9317], ["O", 0.1878, 0.4587, 0.7928], ["Zr", 0.4625, 0.1765, 0.8243], ["O", 0.6004, 0.5459, 0.8606], ["Al", 0.809, 0.4465, 0.8279], ["O", 0.8305, 0.1854, 0.6628], ["O", 0.5285, 0.4971, 0.658], ["O", 0.3254, 0.7458, 0.8064], ["O", 0.4968, 0.3179, 0.7932], ["O", 0.2578, 0.0459, 0.8069], ["O", 0.1903, 0.3706, 0.6628], ["O", 0.5783, 0.1644, 0.7053], ["O", 0.0835, 0.374, 0.7391], ["O", 0.838, 0.6552, 0.7547], ["Al", 0.1809, 0.6376, 0.9404], ["O", 0.7451, 0.941, 0.8707], ["Zr", 0.1885, 0.0488, 0.763], ["Zr", 0.1885, 0.7121, 0.7268], ["O", 0.3458, 0.1596, 0.6634], ["O", 0.6822, 0.8857, 0.6584], ["O", 0.4804, 0.0084, 0.8339]]}, "structure_after_r2scan": {"lattice_angstrom": [[9.567, 5.524, 0.0], [-9.567, 5.524, 0.0], [0.0, 0.0, 45.229]], "sites_fractional": [["Ga", 0.0007, 0.4988, 0.6213], ["Ga", 0.1669, 0.8334, 0.6227], ["Ga", 0.0003, 0.9951, 0.621], ["Ga", 0.1666, 0.3349, 0.6219], ["Ga", 0.3359, 0.669, 0.6184], ["Ga", 0.3335, 0.164, 0.6239], ["Ga", 0.5013, 0.4985, 0.6175], ["Ga", 0.6671, 0.8368, 0.6188], ["Ga", 0.5028, 0.0033, 0.6198], ["Ga", 0.6676, 0.3317, 0.6177], ["Ga", 0.8333, 0.6645, 0.6198], ["Ga", 0.8353, 0.1694, 0.6201], ["N", 0.1671, 0.6682, 0.607], ["N", 0.3324, 0.9989, 0.6073], ["N", 0.1674, 0.1661, 0.6085], ["N", 0.3339, 0.499, 0.6059], ["N", 0.5016, 0.837, 0.6048], ["N", 0.4974, 0.3286, 0.6059], ["N", 0.6684, 0.6689, 0.606], ["N", 0.8377, 0.003, 0.6062], ["N", 0.6694, 0.1672, 0.6051], ["N", 0.8348, 0.5001, 0.6056], ["N", 0.0004, 0.8301, 0.6064], ["N", 0.0021, 0.3334, 0.606], ["Ga", 0.1662, 0.6673, 0.5636], ["Ga", 0.3328, 0.9998, 0.5639], ["Ga", 0.1672, 0.1669, 0.5643], ["Ga", 0.3326, 0.4993, 0.5628], ["Ga", 0.5003, 0.8343, 0.5624], ["Ga", 0.4987, 0.3314, 0.5628], ["Ga", 0.6675, 0.6675, 0.5627], ["Ga", 0.8346, 0.0012, 0.5631], ["Ga", 0.6672, 0.1663, 0.5624], ["Ga", 0.8343, 0.5003, 0.5628], ["Ga", 0.0005, 0.833, 0.5633], ["Ga", 0.0005, 0.3334, 0.5632], ["N", 0.0, 0.5, 0.5488], ["N", 0.1667, 0.8333, 0.5488], ["N", 0.0, 0.0, 0.5488], ["N", 0.1667, 0.3333, 0.5488], ["N", 0.3333, 0.6667, 0.5488], ["N", 0.3333, 0.1667, 0.5488], ["N", 0.5, 0.5, 0.5488], ["N", 0.6667, 0.8333, 0.5488], ["N", 0.5, 0.0, 0.5488], ["N", 0.6667, 0.3333, 0.5488], ["N", 0.8333, 0.6667, 0.5488], ["N", 0.8333, 0.1667, 0.5488], ["Ga", 0.0, 0.5, 0.5055], ["Ga", 0.1667, 0.8333, 0.5055], ["Ga", 0.0, 0.0, 0.5055], ["Ga", 0.1667, 0.3333, 0.5055], ["Ga", 0.3333, 0.6667, 0.5055], ["Ga", 0.3333, 0.1667, 0.5055], ["Ga", 0.5, 0.5, 0.5055], ["Ga", 0.6667, 0.8333, 0.5055], ["Ga", 0.5, 0.0, 0.5055], ["Ga", 0.6667, 0.3333, 0.5055], ["Ga", 0.8333, 0.6667, 0.5055], ["Ga", 0.8333, 0.1667, 0.5055], ["N", 0.1667, 0.6667, 0.4913], ["N", 0.3333, 1.0, 0.4913], ["N", 0.1667, 0.1667, 0.4913], ["N", 0.3333, 0.5, 0.4913], ["N", 0.5, 0.8333, 0.4913], ["N", 0.5, 0.3333, 0.4913], ["N", 0.6667, 0.6667, 0.4913], ["N", 0.8333, 1.0, 0.4913], ["N", 0.6667, 0.1667, 0.4913], ["N", 0.8333, 0.5, 0.4913], ["N", 0.0, 0.8333, 0.4913], ["N", 1.0, 0.3333, 0.4913], ["Ga", 0.1667, 0.6667, 0.4481], ["Ga", 0.3333, 1.0, 0.4481], ["Ga", 0.1667, 0.1667, 0.4481], ["Ga", 0.3333, 0.5, 0.4481], ["Ga", 0.5, 0.8333, 0.4481], ["Ga", 0.5, 0.3333, 0.4481], ["Ga", 0.6667, 0.6667, 0.4481], ["Ga", 0.8333, 1.0, 0.4481], ["Ga", 0.6667, 0.1667, 0.4481], ["Ga", 0.8333, 0.5, 0.4481], ["Ga", 0.0, 0.8333, 0.4481], ["Ga", 1.0, 0.3333, 0.4481], ["N", 0.0, 0.5, 0.4339], ["N", 0.1667, 0.8333, 0.4339], ["N", 0.0, 0.0, 0.4339], ["N", 0.1667, 0.3333, 0.4339], ["N", 0.3333, 0.6667, 0.4339], ["N", 0.3333, 0.1667, 0.4339], ["N", 0.5, 0.5, 0.4339], ["N", 0.6667, 0.8333, 0.4339], ["N", 0.5, 0.0, 0.4339], ["N", 0.6667, 0.3333, 0.4339], ["N", 0.8333, 0.6667, 0.4339], ["N", 0.8333, 0.1667, 0.4339], ["Ga", 0.0, 0.5, 0.3907], ["Ga", 0.1667, 0.8333, 0.3907], ["Ga", 0.0, 0.0, 0.3907], ["Ga", 0.1667, 0.3333, 0.3907], ["Ga", 0.3333, 0.6667, 0.3907], ["Ga", 0.3333, 0.1667, 0.3907], ["Ga", 0.5, 0.5, 0.3907], ["Ga", 0.6667, 0.8333, 0.3907], ["Ga", 0.5, 0.0, 0.3907], ["Ga", 0.6667, 0.3333, 0.3907], ["Ga", 0.8333, 0.6667, 0.3907], ["Ga", 0.8333, 0.1667, 0.3907], ["N", 0.1667, 0.6667, 0.3765], ["N", 0.3333, 1.0, 0.3765], ["N", 0.1667, 0.1667, 0.3765], ["N", 0.3333, 0.5, 0.3765], ["N", 0.5, 0.8333, 0.3765], ["N", 0.5, 0.3333, 0.3765], ["N", 0.6667, 0.6667, 0.3765], ["N", 0.8333, 1.0, 0.3765], ["N", 0.6667, 0.1667, 0.3765], ["N", 0.8333, 0.5, 0.3765], ["N", 0.0, 0.8333, 0.3765], ["N", 1.0, 0.3333, 0.3765], ["H", 0.3333, 1.0, 0.3539], ["H", 0.1667, 0.1667, 0.3539], ["H", 0.3333, 0.5, 0.3539], ["H", 0.5, 0.8333, 0.3539], ["H", 0.6667, 0.6667, 0.3539], ["H", 0.6667, 0.1667, 0.3539], ["H", 0.8333, 0.5, 0.3539], ["H", 0.0, 0.8333, 0.3539], ["H", 1.0, 0.3333, 0.3539], ["Ga", 0.9981, 0.4964, 0.0005], ["Ga", 0.1628, 0.8265, 0.9992], ["Ga", 0.0149, 0.0036, 0.001], ["Ga", 0.1576, 0.3285, 0.9981], ["Ga", 0.3312, 0.6651, 0.9991], ["Ga", 0.3458, 0.1705, 0.0009], ["Ga", 0.4965, 0.4989, 0.0026], ["Ga", 0.6712, 0.8396, 0.9993], ["Ga", 0.4997, 0.9979, 0.9976], ["Ga", 0.6456, 0.3205, 0.0005], ["Ga", 0.831, 0.6697, 0.9998], ["Ga", 0.8298, 0.1726, 1.0], ["N", 0.1659, 0.6642, 0.0146], ["N", 0.3313, 0.9954, 0.0125], ["N", 0.1773, 0.1748, 0.0142], ["N", 0.3259, 0.4963, 0.0131], ["N", 0.4994, 0.8318, 0.0135], ["N", 0.4989, 0.34, 0.0183], ["N", 0.6647, 0.6695, 0.014], ["N", 0.8419, 0.0061, 0.0122], ["N", 0.66, 0.1641, 0.0148], ["N", 0.8247, 0.4946, 0.011], ["N", 0.0006, 0.8311, 0.015], ["N", 0.9979, 0.331, 0.0152], ["Ga", 0.1672, 0.6667, 0.0573], ["Ga", 0.3333, 0.9988, 0.0566], ["Ga", 0.169, 0.1691, 0.0573], ["Ga", 0.3312, 0.4991, 0.0568], ["Ga", 0.4996, 0.8332, 0.0567], ["Ga", 0.5001, 0.3342, 0.0595], ["Ga", 0.6666, 0.6675, 0.0573], ["Ga", 0.8346, 0.001, 0.0565], ["Ga", 0.6654, 0.166, 0.0575], ["Ga", 0.8316, 0.499, 0.0563], ["Ga", 0.0006, 0.833, 0.0576], ["Ga", 0.0002, 0.3328, 0.0576], ["N", 0.0, 0.5, 0.0716], ["N", 0.1667, 0.8333, 0.0716], ["N", 0.0, 0.0, 0.0716], ["N", 0.1667, 0.3333, 0.0716], ["N", 0.3333, 0.6667, 0.0716], ["N", 0.3333, 0.1667, 0.0716], ["N", 0.5, 0.5, 0.0716], ["N", 0.6667, 0.8333, 0.0716], ["N", 0.5, 0.0, 0.0716], ["N", 0.6667, 0.3333, 0.0716], ["N", 0.8333, 0.6667, 0.0716], ["N", 0.8333, 0.1667, 0.0716], ["Ga", 0.0, 0.5, 0.1148], ["Ga", 0.1667, 0.8333, 0.1148], ["Ga", 0.0, 0.0, 0.1148], ["Ga", 0.1667, 0.3333, 0.1148], ["Ga", 0.3333, 0.6667, 0.1148], ["Ga", 0.3333, 0.1667, 0.1148], ["Ga", 0.5, 0.5, 0.1148], ["Ga", 0.6667, 0.8333, 0.1148], ["Ga", 0.5, 0.0, 0.1148], ["Ga", 0.6667, 0.3333, 0.1148], ["Ga", 0.8333, 0.6667, 0.1148], ["Ga", 0.8333, 0.1667, 0.1148], ["N", 0.1667, 0.6667, 0.129], ["N", 0.3333, 1.0, 0.129], ["N", 0.1667, 0.1667, 0.129], ["N", 0.3333, 0.5, 0.129], ["N", 0.5, 0.8333, 0.129], ["N", 0.5, 0.3333, 0.129], ["N", 0.6667, 0.6667, 0.129], ["N", 0.8333, 1.0, 0.129], ["N", 0.6667, 0.1667, 0.129], ["N", 0.8333, 0.5, 0.129], ["N", 0.0, 0.8333, 0.129], ["N", 1.0, 0.3333, 0.129], ["Ga", 0.1667, 0.6667, 0.1723], ["Ga", 0.3333, 1.0, 0.1723], ["Ga", 0.1667, 0.1667, 0.1723], ["Ga", 0.3333, 0.5, 0.1723], ["Ga", 0.5, 0.8333, 0.1723], ["Ga", 0.5, 0.3333, 0.1723], ["Ga", 0.6667, 0.6667, 0.1723], ["Ga", 0.8333, 1.0, 0.1723], ["Ga", 0.6667, 0.1667, 0.1723], ["Ga", 0.8333, 0.5, 0.1723], ["Ga", 0.0, 0.8333, 0.1723], ["Ga", 1.0, 0.3333, 0.1723], ["N", 0.0, 0.5, 0.1864], ["N", 0.1667, 0.8333, 0.1864], ["N", 0.0, 0.0, 0.1864], ["N", 0.1667, 0.3333, 0.1864], ["N", 0.3333, 0.6667, 0.1864], ["N", 0.3333, 0.1667, 0.1864], ["N", 0.5, 0.5, 0.1864], ["N", 0.6667, 0.8333, 0.1864], ["N", 0.5, 0.0, 0.1864], ["N", 0.6667, 0.3333, 0.1864], ["N", 0.8333, 0.6667, 0.1864], ["N", 0.8333, 0.1667, 0.1864], ["Ga", 0.0, 0.5, 0.2297], ["Ga", 0.1667, 0.8333, 0.2297], ["Ga", 0.0, 0.0, 0.2297], ["Ga", 0.1667, 0.3333, 0.2297], ["Ga", 0.3333, 0.6667, 0.2297], ["Ga", 0.3333, 0.1667, 0.2297], ["Ga", 0.5, 0.5, 0.2297], ["Ga", 0.6667, 0.8333, 0.2297], ["Ga", 0.5, 0.0, 0.2297], ["Ga", 0.6667, 0.3333, 0.2297], ["Ga", 0.8333, 0.6667, 0.2297], ["Ga", 0.8333, 0.1667, 0.2297], ["N", 0.1667, 0.6667, 0.2438], ["N", 0.3333, 1.0, 0.2438], ["N", 0.1667, 0.1667, 0.2438], ["N", 0.3333, 0.5, 0.2438], ["N", 0.5, 0.8333, 0.2438], ["N", 0.5, 0.3333, 0.2438], ["N", 0.6667, 0.6667, 0.2438], ["N", 0.8333, 1.0, 0.2438], ["N", 0.6667, 0.1667, 0.2438], ["N", 0.8333, 0.5, 0.2438], ["N", 0.0, 0.8333, 0.2438], ["N", 1.0, 0.3333, 0.2438], ["H", 0.3333, 1.0, 0.2664], ["H", 0.1667, 0.1667, 0.2664], ["H", 0.3333, 0.5, 0.2664], ["H", 0.5, 0.8333, 0.2664], ["H", 0.6667, 0.6667, 0.2664], ["H", 0.6667, 0.1667, 0.2664], ["H", 0.8333, 0.5, 0.2664], ["H", 0.0, 0.8333, 0.2664], ["H", 1.0, 0.3333, 0.2664], ["Zr", 0.2578, 0.4626, 0.7511], ["Zr", 0.4933, 0.3573, 0.7468], ["Al", 0.1363, 0.1504, 0.9382], ["O", 0.1006, 0.2732, 0.9569], ["O", 0.0231, 0.0114, 0.9141], ["Al", 0.8168, 0.8097, 0.7493], ["Zr", 0.6786, 0.0882, 0.8493], ["O", 0.1697, 0.23, 0.7605], ["Al", 0.0917, 0.9069, 0.8298], ["O", 0.062, 0.4828, 0.9105], ["O", 0.815, 0.636, 0.6615], ["O", 0.4057, 0.7853, 0.8642], ["O", 0.8312, 0.1382, 0.7618], ["O", 0.5077, 0.6878, 0.7056], ["Zr", 0.9414, 0.0627, 0.8769], ["O", 0.035, 0.4841, 0.9617], ["O", 0.9865, 0.1626, 0.7064], ["O", 0.2132, 0.5454, 0.7073], ["O", 0.972, 0.6062, 0.713], ["O", 0.6522, 0.4675, 0.7114], ["O", 0.529, 0.0041, 0.958], ["Zr", 0.5188, 0.6634, 0.9369], ["O", 0.6682, 0.2629, 0.8299], ["O", 0.1557, 0.8016, 0.8477], ["O", 0.9686, 0.9505, 0.6612], ["O", 0.4629, 0.5124, 0.7695], ["O", 0.6771, 0.0127, 0.7083], ["O", 0.4862, 0.2328, 0.9689], ["O", 0.7015, 0.8393, 0.7714], ["O", 0.1055, 0.6767, 0.7687], ["O", 0.9963, 0.9458, 0.8541], ["Zr", 0.8383, 0.9947, 0.6859], ["Zr", 0.5048, 0.8442, 0.6864], ["O", 0.0011, 0.4845, 0.6608], ["Zr", 0.0152, 0.3655, 0.6909], ["O", 0.4153, 0.2393, 0.8626], ["Zr", 0.057, 0.6025, 0.8774], ["Zr", 0.333, 0.0411, 0.6985], ["O", 0.536, 0.7029, 0.8226], ["Al", 0.6735, 0.1903, 0.6788], ["O", 0.3189, 0.4011, 0.8342], ["Zr", 0.5601, 0.7276, 0.8694], ["O", 0.5272, 0.8199, 0.9126], ["O", 0.6648, 0.332, 0.6589], ["O", 0.8869, 0.2068, 0.8524], ["Al", 0.3235, 0.8331, 0.8375], ["O", 0.6857, 0.3396, 0.7547], ["Al", 0.9752, 0.32, 0.9384], ["O", 0.8089, 0.3146, 0.7076], ["O", 0.6046, 0.4066, 0.9152], ["O", 0.4083, 0.5536, 0.8994], ["Al", 0.1289, 0.5854, 0.8029], ["O", 0.1473, 0.8391, 0.6639], ["O", 0.9441, 0.6848, 0.9035], ["Al", 0.8006, 0.4632, 0.7264], ["Al", 0.4118, 0.8687, 0.8982], ["Al", 0.826, 0.0174, 0.7894], ["O", 0.7082, 0.5377, 0.8124], ["Al", 0.9983, 0.1852, 0.7457], ["O", 0.3295, 0.6529, 0.9572], ["Zr", 0.0044, 0.8279, 0.936], ["O", 0.9542, 0.9916, 0.7579], ["O", 0.6663, 0.8492, 0.9584], ["O", 0.3602, 0.4, 0.7195], ["O", 0.3426, 0.6782, 0.7542], ["O", 0.8473, 0.5054, 0.8627], ["Al", 0.6593, 0.4801, 0.6732], ["Zr", 0.5195, 0.5133, 0.8128], ["Zr", 0.0928, 0.3162, 0.8298], ["O", 0.526, 0.0273, 0.6604], ["O", 0.8846, 0.1623, 0.9135], ["Zr", 0.7286, 0.5605, 0.8907], ["O", 0.6827, 0.9909, 0.8127], ["Zr", 0.9795, 0.7872, 0.6889], ["O", 0.1319, 0.7704, 0.9589], ["O", 0.1054, 0.5172, 0.8429], ["O", 0.4923, 0.4881, 0.961], ["Zr", 0.37, 0.517, 0.6836], ["O", 0.8362, 0.836, 0.7104], ["O", 0.815, 0.2088, 0.9608], ["O", 0.307, 0.2563, 0.9232], ["O", 0.8457, 0.7208, 0.9606], ["O", 0.3432, 0.1466, 0.7401], ["O", 0.1099, 0.0186, 0.9649], ["O", 0.3733, 0.6823, 0.658], ["O", 0.5633, 0.045, 0.8942], ["Zr", 0.6638, 0.1432, 0.7435], ["O", 0.9881, 0.1348, 0.8085], ["Zr", 0.346, 0.3622, 0.8777], ["O", 0.3462, 0.861, 0.7076], ["Al", 0.9446, 0.6679, 0.7819], ["O", 0.0104, 0.837, 0.7956], ["O", 0.1325, 0.9024, 0.7232], ["Zr", 0.4999, 0.8062, 0.7839], ["O", 0.1336, 0.2509, 0.8719], ["O", 0.5215, 0.9819, 0.766], ["O", 0.2338, 0.7558, 0.9081], ["O", 0.6845, 0.7068, 0.9057], ["O", 0.9388, 0.5309, 0.8043], ["Al", 0.4721, 0.3356, 0.9413], ["Zr", 0.6773, 0.0286, 0.9314], ["O", 0.1591, 0.4473, 0.7923], ["Zr", 0.4455, 0.1775, 0.825], ["O", 0.5726, 0.5391, 0.861], ["Al", 0.7863, 0.4452, 0.8261], ["O", 0.8278, 0.1776, 0.6617], ["O", 0.515, 0.4899, 0.6589], ["O", 0.3061, 0.7361, 0.8069], ["O", 0.4685, 0.307, 0.7918], ["O", 0.2376, 0.0489, 0.8093], ["O", 0.1772, 0.3649, 0.6626], ["O", 0.5418, 0.1539, 0.7082], ["O", 0.0505, 0.366, 0.7387], ["O", 0.8301, 0.6571, 0.7541], ["Al", 0.1679, 0.6339, 0.9402], ["O", 0.7242, 0.9347, 0.8702], ["Zr", 0.16, 0.0447, 0.7662], ["Zr", 0.1837, 0.6981, 0.7282], ["O", 0.3277, 0.1456, 0.6644], ["O", 0.6711, 0.8697, 0.6587], ["O", 0.4559, 0.0055, 0.8339]]}, "definitions": "The barrier for holes is the channel's valence edge less the insulator's, and that for electrons is the insulator's conduction edge less the channel's. By our own rule, the glass's valence edge passes over one filled level for every 20 anions, which in oxides usually puts it 0.2 to 0.7 eV under the highest, and with nitrogen can put it further. Its conduction edge passes over up to as many empty levels that are spread over fewer than ten atoms.", "run_times": ["r²SCAN and HSE06 on the channel's crystal (4 atoms): 11 s on 16 vCPUs (Intel Xeon).", "melt, quench and vibrations of the glass with PET-MAD, 6 runs (112 atoms): 2,454 to 3,212 s each on 4 vCPUs (AMD EPYC).", "r²SCAN relaxation of the glass in the DFT code, 6 runs (112 atoms): 98 to 473 s each on 16 vCPUs (AMD EPYC, Intel Xeon).", "levels of the glass in the DFT code, once with HSE06 and twice with dielectric-dependent PBE0, 6 runs (112 atoms): 279 to 484 s each on 16 vCPUs (AMD EPYC, Intel Xeon).", "melt and quench of the insulator on the channel with PET-MAD, 10 runs (289 atoms): 643 to 2,499 s each on 16 vCPUs (AMD EPYC, Intel Xeon).", "r²SCAN relaxation of the stack in the DFT code, 10 runs (379 atoms): 356 to 819 s each on 16 vCPUs (AMD EPYC, Intel Xeon)."]}